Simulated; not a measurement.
{"formula": "SrPd4Bi", "space_group": "F-43m", "property": "Bader charges", "method": {"name": "r²SCAN, with Bader's analysis of the density", "program": "our DFT code", "known_error": "In our tests on over 100 crystals, our DFT code's and VASP's mean charges of an element differed by 0.01 e in the median, and by about 0.3 e at most, in perchlorates, where our DFT code's match a calculation with all the electrons."}, "notes": ["A Bader charge is not an oxidation state: in a salt it's usually smaller, and in an alloy it also counts how the atoms share the space.", "Our own script averages the atoms' charges, and gives any maximum of the density on a bond between two like atoms of a non-metal or metalloid to those atoms.", "Electrons between the atoms, as in an electride, count as an atom's unless the density has a maximum there.", "The values leave out spin–orbit coupling."], "caution": "The crystal's structure or ground state is in some doubt; see the notes after the results.", "structure": {"cell": {"a": 7.758}, "sites": [["Sr", "4a", 0, 0, 0], ["Pd", "16e", 0.6245, 0.6245, 0.6245], ["Bi", "4c", 0.25, 0.25, 0.25]], "relaxed_in": "r²SCAN", "starting_structure": "a calculated one from the Alexandria database"}, "values": {"mean_charges_e": {"Sr": 1.34, "Pd": -0.39, "Bi": 0.23}, "mean_basin_volumes_Å3": {"Sr": 16.6, "Pd": 18.7, "Bi": 25.2}}, "ground_state": {"method": "r²SCAN", "program": "our DFT code", "energy_above_hull_meV_per_atom": 107, "magnetic_order": "none"}, "notes_on_the_results": {"notes": ["The remaining notes are on the crystal's structure and ground state.", "Spin–orbit coupling takes the ground state's density of states at the Fermi level from 0.95 to 0.75 per eV per atom. So large a change may come from a sharp peak, and is then unreliable."]}, "run_times": {"this_property": ["Our DFT code, r²SCAN single point with Bader charges (6 atoms, 9×9×9 k-mesh): 7 s on 4 vCPUs (AMD EPYC)."]}}